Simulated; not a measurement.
{"material": "amorphous Ta₀.₉Nb₀.₁O₂.₅ on Si", "family": "amorphous insulators on silicon, germanium and other cubic channels", "design": {"channel": "Si", "host": "Ta", "guest": "Nb", "share": 0.1, "nitrogen": 0}, "what": "one cell of amorphous Ta₀.₉Nb₀.₁O₂.₅", "formula": "Nb3Ta25O70", "method": "Quenched from the melt with the learned potential PET-MAD, which also gave the vibrations, and relaxed with its cell in r²SCAN (our DFT code). The gap with vibrations is from one snapshot, so its difference from the gap at rest is noisy. A gap is at Γ. It passes over one filled level for every 20 anions, and up to as many empty ones that are spread over fewer than ten atoms. The optical permittivity is from r²SCAN in VASP.", "check_against_measurements": {"summary": "This method failed its check, against internal photoemission from one group on 12 channels and photoemission from seven groups on silicon. Between channels, a change in the insulator's conduction edge over the channel's valence edge was 0.68 eV off (root mean square), where 0.5 was allowed and predicting no change gives 0.70. A change of insulator was 0.69 eV off for electrons, against 0.64, and 0.87 for holes, against 0.92. Without silica, both were about twice as far off as predicting no change. Against internal photoemission, the conduction edges of insulators other than silica lay 0.5 eV too low on silicon, on average, and 0.5 eV too high on germanium. Barriers for holes were 0.7 eV too high on average, and Al₂O₃'s and HfO₂'s on silicon 0.9 to 2.3 eV too high. Nine of the alloy channels weren't compared, SiGe among them. The channel's gap, which the barrier for electrons subtracts, is unchecked, as are the density, the permittivity and the bonds.", "properties": {}}, "caveats": ["By our own rule, a cell is partly crystallised if its cations' strongest Bragg peak is over half a perfect crystal's. Glassy ones have 0.15 to 0.4 of it, and some lie between.", "The hybrid's gaps of these glasses can miss those of real films by about 2 eV either way. Silica's is 9.9 eV against a measured 8.9 (Afanas'ev and Stesmans, 2000)."], "quench_ps": 13.8, "partly_crystallised": false, "density_g_cm3": 5.846, "optical_permittivity_zz": 3.628, "gap_ev": {"r2scan": 3.882, "hse06": 4.923, "dielectric_dependent_pbe0": 5.925, "dielectric_dependent_pbe0_with_vibrations": 5.693}, "cations": {"Nb": {"anions_around": 5.667, "median_bond_angstrom": 1.954}, "Ta": {"anions_around": 5.44, "median_bond_angstrom": 1.94}}, "largest_force_left_ev_angstrom": 0.044, "structure_from_learned_potential": {"lattice_angstrom": [[11.814, 0.0, 0.0], [0.0, 11.814, 0.0], [0.0, 0.0, 11.814]], "sites_fractional": [["Nb", 0.6304, 0.2578, 0.4284], ["O", 0.0146, 0.1768, 0.1615], ["O", 0.028, 0.968, 0.7837], ["O", 0.3028, 0.3445, 0.4926], ["Ta", 0.347, 0.2601, 0.3402], ["Ta", 0.1399, 0.4359, 0.4186], ["O", 0.8356, 0.967, 0.0681], ["Ta", 0.5901, 0.6694, 0.7635], ["O", 0.1547, 0.5764, 0.3289], ["O", 0.7883, 0.256, 0.4481], ["O", 0.6692, 0.0854, 0.4358], ["Ta", 0.2629, 0.1118, 0.0434], ["O", 0.6797, 0.4372, 0.4145], ["O", 0.0329, 0.5765, 0.1061], ["O", 0.0457, 0.4858, 0.8567], ["Ta", 0.1215, 0.1021, 0.2586], ["Ta", 0.8449, 0.1054, 0.4165], ["O", 0.4544, 0.5574, 0.5383], ["Ta", 0.3357, 0.4954, 0.7955], ["O", 0.5214, 0.7543, 0.6546], ["O", 0.3747, 0.0054, 0.0187], ["O", 0.5099, 0.8822, 0.4631], ["O", 0.1416, 0.1412, 0.6773], ["O", 0.5377, 0.1241, 0.0977], ["O", 0.8951, 0.6505, 0.8098], ["Ta", 0.8579, 0.627, 0.6447], ["O", 0.1689, 0.5344, 0.5499], ["O", 0.8364, 0.5657, 0.2463], ["Ta", 0.4876, 0.6568, 0.1794], ["Ta", 0.4779, 0.722, 0.4886], ["Nb", 0.875, 0.1172, 0.096], ["O", 0.0793, 0.3268, 0.5447], ["O", 0.6383, 0.6295, 0.2483], ["O", 0.8788, 0.9376, 0.4258], ["Ta", 0.0087, 0.5909, 0.2617], ["Ta", 0.0184, 0.8654, 0.4092], ["O", 0.8362, 0.522, 0.993], ["Ta", 0.0885, 0.1294, 0.5298], ["O", 0.4262, 0.3057, 0.199], ["O", 0.033, 0.7428, 0.9311], ["Ta", 0.753, 0.8508, 0.9825], ["O", 0.005, 0.1475, 0.3722], ["O", 0.4439, 0.6907, 0.3343], ["O", 0.6793, 0.4189, 0.1341], ["O", 0.2728, 0.1582, 0.2121], ["O", 0.2201, 0.3605, 0.3009], ["Ta", 0.9812, 0.8121, 0.7928], ["O", 0.8504, 0.6128, 0.4824], ["O", 0.0814, 0.7447, 0.4957], ["O", 0.4834, 0.5735, 0.8239], ["O", 0.278, 0.276, 0.0302], ["O", 0.2115, 0.3957, 0.7462], ["Ta", 0.0529, 0.1197, 0.8218], ["O", 0.6564, 0.7576, 0.8707], ["Ta", 0.1936, 0.6877, 0.5964], ["Ta", 0.3786, 0.3935, 0.0671], ["O", 0.2781, 0.6216, 0.7271], ["O", 0.9946, 0.4487, 0.3561], ["O", 0.5857, 0.6124, 0.0513], ["O", 0.1505, 0.0262, 0.107], ["O", 0.831, 0.1022, 0.2552], ["O", 0.6143, 0.925, 0.0073], ["O", 0.7515, 0.2121, 0.0573], ["O", 0.9935, 0.2693, 0.7709], ["O", 0.3202, 0.7531, 0.5316], ["Ta", 0.4441, 0.4016, 0.5486], ["O", 0.4216, 0.3913, 0.7079], ["Ta", 0.9758, 0.5882, 0.9462], ["Nb", 0.7273, 0.5755, 0.3838], ["O", 0.8432, 0.8769, 0.8565], ["Ta", 0.61, 0.2652, 0.1149], ["O", 0.1152, 0.763, 0.7139], ["Ta", 0.7287, 0.5654, 0.1075], ["O", 0.4802, 0.3568, 0.3896], ["O", 0.7902, 0.7265, 0.0686], ["O", 0.4142, 0.9824, 0.2593], ["Ta", 0.5016, 0.9613, 0.1167], ["O", 0.952, 0.1277, 0.9462], ["O", 0.4545, 0.7982, 0.1204], ["O", 0.6336, 0.6763, 0.4639], ["O", 0.9842, 0.7431, 0.2986], ["O", 0.4643, 0.1494, 0.4008], ["O", 0.6362, 0.2454, 0.2678], ["O", 0.0963, 0.9712, 0.5134], ["O", 0.2098, 0.1539, 0.4064], ["O", 0.1878, 0.1201, 0.9], ["O", 0.388, 0.5359, 0.1544], ["Ta", 0.0628, 0.3896, 0.7002], ["O", 0.5126, 0.3494, 0.0013], ["O", 0.0969, 0.9479, 0.2965], ["Ta", 0.5335, 0.0008, 0.364], ["O", 0.5726, 0.3035, 0.5724], ["O", 0.9583, 0.5043, 0.6521], ["O", 0.9301, 0.1204, 0.5608], ["O", 0.6207, 0.9551, 0.2397], ["O", 0.3069, 0.485, 0.9497], ["O", 0.8995, 0.7799, 0.6464], ["O", 0.7069, 0.59, 0.6852]]}, "structure_after_r2scan": {"lattice_angstrom": [[12.085, -0.061, -0.068], [-0.061, 11.743, -0.02], [-0.068, -0.02, 11.854]], "sites_fractional": [["Nb", 0.6395, 0.2662, 0.4282], ["O", 0.014, 0.1789, 0.1636], ["O", 0.0375, 0.9625, 0.7912], ["O", 0.2983, 0.3585, 0.4847], ["Ta", 0.3303, 0.2588, 0.3508], ["Ta", 0.1165, 0.4242, 0.4229], ["O", 0.8482, 0.9614, 0.0677], ["Ta", 0.5884, 0.6722, 0.7608], ["O", 0.1497, 0.5587, 0.3298], ["O", 0.7933, 0.262, 0.4364], ["O", 0.6624, 0.0964, 0.432], ["Ta", 0.2698, 0.1044, 0.0534], ["O", 0.6766, 0.4435, 0.4078], ["O", 0.0309, 0.574, 0.1082], ["O", 0.0504, 0.4887, 0.8565], ["Ta", 0.1202, 0.1096, 0.2648], ["Ta", 0.8426, 0.1046, 0.4098], ["O", 0.4636, 0.5548, 0.5302], ["Ta", 0.3401, 0.4894, 0.79], ["O", 0.5225, 0.7528, 0.6479], ["O", 0.3782, 0.0004, 0.0212], ["O", 0.502, 0.8857, 0.4575], ["O", 0.1371, 0.1347, 0.681], ["O", 0.5402, 0.1367, 0.0891], ["O", 0.8992, 0.649, 0.8105], ["Ta", 0.8556, 0.6225, 0.6484], ["O", 0.1444, 0.5278, 0.5622], ["O", 0.8383, 0.5753, 0.2477], ["Ta", 0.5003, 0.6636, 0.1708], ["Ta", 0.4756, 0.7236, 0.4817], ["Nb", 0.8844, 0.1133, 0.0925], ["O", 0.0721, 0.3178, 0.5518], ["O", 0.646, 0.6338, 0.2439], ["O", 0.8754, 0.9373, 0.4195], ["Ta", 0.007, 0.5895, 0.2633], ["Ta", 0.0155, 0.8681, 0.4119], ["O", 0.8404, 0.5259, 0.9895], ["Ta", 0.0781, 0.1284, 0.5351], ["O", 0.357, 0.3562, 0.2262], ["O", 0.0362, 0.7424, 0.9325], ["Ta", 0.7574, 0.8548, 0.9738], ["O", 0.0001, 0.1466, 0.3751], ["O", 0.4532, 0.6935, 0.3256], ["O", 0.708, 0.4149, 0.1342], ["O", 0.2743, 0.1554, 0.2215], ["O", 0.1658, 0.3152, 0.3203], ["Ta", 0.9869, 0.8081, 0.7913], ["O", 0.8468, 0.6161, 0.4861], ["O", 0.0904, 0.7469, 0.4913], ["O", 0.4866, 0.5691, 0.8168], ["O", 0.3064, 0.2621, 0.0309], ["O", 0.2113, 0.3954, 0.745], ["Ta", 0.0623, 0.1166, 0.8279], ["O", 0.6529, 0.7644, 0.8683], ["Ta", 0.1906, 0.6799, 0.5941], ["Ta", 0.3772, 0.4007, 0.0742], ["O", 0.2847, 0.6152, 0.7207], ["O", 0.9767, 0.4532, 0.3645], ["O", 0.5966, 0.6011, 0.0487], ["O", 0.1517, 0.0279, 0.118], ["O", 0.8291, 0.1043, 0.2513], ["O", 0.6306, 0.9441, 0.0013], ["O", 0.7632, 0.2056, 0.0486], ["O", 0.0046, 0.2688, 0.7784], ["O", 0.321, 0.7336, 0.5241], ["Ta", 0.4473, 0.4011, 0.5424], ["O", 0.4176, 0.3834, 0.6991], ["Ta", 0.9793, 0.5886, 0.9472], ["Nb", 0.7273, 0.5842, 0.3836], ["O", 0.8493, 0.8747, 0.8518], ["Ta", 0.6337, 0.2683, 0.1122], ["O", 0.1168, 0.7524, 0.7142], ["Ta", 0.7386, 0.5697, 0.1062], ["O", 0.4778, 0.3427, 0.3922], ["O", 0.7903, 0.7304, 0.0622], ["O", 0.4181, 0.9783, 0.2451], ["Ta", 0.5171, 0.9737, 0.1087], ["O", 0.9573, 0.1244, 0.946], ["O", 0.4845, 0.8045, 0.108], ["O", 0.6319, 0.6808, 0.4596], ["O", 0.989, 0.741, 0.2997], ["O", 0.4369, 0.1397, 0.3973], ["O", 0.6223, 0.2505, 0.2648], ["O", 0.0801, 0.9672, 0.5246], ["O", 0.2028, 0.1381, 0.4208], ["O", 0.1911, 0.1161, 0.911], ["O", 0.3905, 0.5582, 0.1358], ["Ta", 0.0626, 0.3932, 0.7062], ["O", 0.5192, 0.3605, 0.0381], ["O", 0.091, 0.9534, 0.3038], ["Ta", 0.5221, 0.0076, 0.3599], ["O", 0.5813, 0.3094, 0.5692], ["O", 0.943, 0.492, 0.6581], ["O", 0.9218, 0.1201, 0.5591], ["O", 0.6202, 0.9749, 0.239], ["O", 0.3113, 0.474, 0.9442], ["O", 0.907, 0.775, 0.6458], ["O", 0.7055, 0.596, 0.6874]]}, "run_times": ["r²SCAN and HSE06 on the channel's crystal in our DFT code (8 atoms): 26 s on 16 vCPUs (Intel Xeon).", "melt, quench and vibrations of the glass with PET-MAD, 6 runs (98 atoms): 965 to 2,458 s each on 4 vCPUs (AMD EPYC, Intel Xeon).", "r²SCAN relaxation of the glass in our DFT code, 6 runs (98 atoms): 195 to 579 s each on 16 vCPUs (AMD EPYC, Intel Xeon).", "levels of the glass in our DFT code, once with HSE06 and twice with dielectric-dependent PBE0, 6 runs (98 atoms): 255 to 442 s each on 16 vCPUs (AMD EPYC, Intel Xeon).", "melt and quench of the insulator on the channel with PET-MAD, 10 runs (209 atoms): 498 to 1,234 s each on 16 vCPUs (AMD EPYC, Intel Xeon).", "r²SCAN relaxation of the stack in our DFT code, 10 runs (209 atoms): 103 to 604 s each on 16 vCPUs (AMD EPYC, Intel Xeon)."]}